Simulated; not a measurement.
{"step": "Rh(C2H4)2(acac)* → Rh(C2H4)2* + acac*", "abbreviations": {"acac": "acetylacetonate, C5H7O2"}, "face": "Rh(211)", "about": "Part of a network of reactions for the thermal atomic layer deposition of Rh on itself. The slab was cut from the crystal at rev-vdW-DF2's lattice (a = 3.811 Å), and is 8.4 Å thick, with its lowest 50% of atoms held. It has (111) terraces three atoms wide, between (100) steps. In rev-vdW-DF2's tests of this slab with Cl, CO and an adatom, a finer k-mesh than the energies' moved an energy of adsorption by up to 0.02 eV (1.3%), a wider cell (where the site was the same) by 0.006 eV (0.4%), and more held layers by 0.03 eV (1.7%), where the percentages are of those energies' mean size. The clean slab has no moment in rev-vdW-DF2, but r²SCAN+rVV10 has a magnetic state that is 2 meV an atom lower, which isn't used.", "method": "Plane-wave PAW DFT in our DFT code. rev-vdW-DF2 made the structures and vibrations, from starts that learned potentials proposed, and r²SCAN+rVV10, optB88-vdW and RPBE are single points on those structures. optB88-vdW is close kin to rev-vdW-DF2, so their agreement shows little, and RPBE has no dispersion, so it binds large fragments too weakly. A star marks what is adsorbed. Each fragment is alone in its cell on a clean face, where a film that grows is crowded and rough. Energies are electronic, with no zero-point energy unless they say so. The slab is Rh120, with its lowest 60 atoms held, in a cell of 1.78 nm² by 25 Å, with a dipole correction. Its k-mesh is 2×2 shifted for structures and 2×2 shifted for energies, which are extrapolated from a Gaussian smearing of 0.2 eV. Each energy had a search for lower electronic states. rev-vdW-DF2's also tested for a magnet, and the other methods have spin only where it found one. Wavenumbers are with the slab held still, so by the reduced mass the stretch of a bond to one of its atoms is too low, by up to about half where that atom is much the lighter. Reactants and products are each at their lowest found, and apart, from runs that aren't among those timed here. For a metal complex that any cycle doses, a whole silane, H2, O2, O3 and N2O, that is only among the forms in which it lands from the gas. Free molecules and solids were relaxed in rev-vdW-DF2 too, in cells and meshes of their own, and each method has one cutoff for them and the slab. Atoms count as bonded within 1.22 times the sum of their covalent radii plus 0.1 Å, and hollows of different stacking aren't told apart.", "search": "The learned potential PET-MAD began 32 scans, and refined the lowest, which it also tried at 24 other places. Another learned potential climbed from 32 copies of the lowest tops. DFT tried 3 of the lowest paths, and a lower one may exist. Moves between sites and conformers are taken to be faster than the step. One calculator jumped between all these structures, which is the likely cause of any warning on its trajectory's energy.", "known_errors": ["Against 15 barriers of small molecules on Ru, Rh, Ir and NiAl, derived from measurements (three are those of functionals that match molecular beams, one of them RPBE), the mean absolute error was 0.41 eV (46% of the mean size) in rev-vdW-DF2, 0.50 (55%) in r²SCAN+rVV10, 0.35 (39%) in optB88-vdW and 0.16 (18%) in RPBE. On average rev-vdW-DF2 put the 7 from the gas 0.56 eV (77%) too low, the 5 splittings on the surface 0.29 eV (31%) too low and the 3 recombinations 0.28 eV (22%) too high. In rev-vdW-DF2, 29 differences between them of over 0.2 eV (0.87 on average) were 58% off, and 86% had the right sign. So rev-vdW-DF2 missed our pass mark (0.2 eV and 25%, with differences under 50% off and 85% right in sign). RPBE met it. Trends between faces are barely tested. No measured case had a halogen, a precursor or a large ligand, or was on Mo or a silicide.", "In all 26 whole reactions that were checked against tabulated enthalpies (of metal halides, carbonyls and RuO₄), all four methods put the way from the gaseous precursor to the film too far uphill, by a mean 1.6 to 1.9 eV a molecule (47% to 57% of the mean size). Their spread doesn't show this error, and how it's shared among the steps is unknown.", "A random 162 steps were searched again on PET-MAD alone, about three times as hard and from another seed. In rev-vdW-DF2 its top was over 0.1 eV lower (about 14% of a typical barrier) in 24, and that much higher in 11. Only 10 of the lower ones were converged saddles that lead to the products, and those were at most 0.5 eV lower.", "As a test of the program alone, VASP made r²SCAN+rVV10 single points on the same structures for 1099 steps of smaller fragments without spin. Its barriers differed from our DFT code's by a mean 0.004 eV (0.6% of their mean size), and by at most 0.03."], "outcome": "The top is a saddle that was converged on DFT's forces, with a negative curvature along its mode. DFT relaxations from its two sides gave the structures before and after it. Those could stop at 0.05 eV/Å, so either may be a shelf and no true minimum.", "top_above_the_reactants_eV": {"rev-vdW-DF2": 0.44, "r²SCAN+rVV10": 0.53, "optB88-vdW": 0.37, "RPBE": 0.17, "range": "0.36 eV, 95% of their mean size (0.16 eV without RPBE)"}, "top_above_the_free_molecule_eV": {"rev-vdW-DF2": -2.32, "r²SCAN+rVV10": -2.85, "optB88-vdW": -2.39, "RPBE": 0.13, "range": "2.98 eV, 155% of their mean size (0.53 eV without RPBE)", "signs": "differ, but only by RPBE's"}, "reaction_energy_eV": {"rev-vdW-DF2": -1.41, "r²SCAN+rVV10": -1.46, "optB88-vdW": -1.34, "RPBE": -1.57, "range": "0.23 eV, 16% of their mean size (0.12 eV without RPBE)", "signs": "agree"}, "rates": {"about": "By transition-state theory, at kT/h over the highest in free energy of the top and the two sides, with no tunnelling, diffusion or count of equivalent paths. Where two fragments meet, a constant is per site, and is to be multiplied by both coverages. The adsorbate's atoms vibrate harmonically on a rigid slab, with imaginary modes and those under 50 cm⁻¹ raised to that, which understates the entropy of what is loosely bound.", "°C": [200, 300, 400], "forward": {"rev-vdW-DF2_zero_point_change_to_the_top_eV": -0.05, "rev-vdW-DF2_prefactor_over_the_top_at_300_°C_per_s": "1.3e+14", "log10_rate_constant_per_s": {"rev-vdW-DF2": [9.8, 10.6, 11.2], "r²SCAN+rVV10": [8.9, 9.9, 10.6], "optB88-vdW": [10.6, 11.3, 11.8], "RPBE": [12.6, 13.0, 13.1], "range": [3.7, 3.1, 2.5], "range_without_RPBE": [1.7, 1.4, 1.2]}}, "backward": {"rev-vdW-DF2_zero_point_change_to_the_top_eV": 0.04, "rev-vdW-DF2_prefactor_over_the_top_at_300_°C_per_s": "6.4e+12", "log10_rate_constant_per_s": {"rev-vdW-DF2": [-7.4, -3.8, -1.3], "r²SCAN+rVV10": [-8.8, -5.0, -2.3], "optB88-vdW": [-5.8, -2.5, -0.2], "RPBE": [-6.2, -2.9, -0.6], "range": [3.0, 2.5, 2.1], "range_without_RPBE": [3.0, 2.5, 2.1]}}, "from_the_gas": {"about": "Of an ideal gas that is trapped at every collision, and then either leaves or takes this step, on 15 sites a nm².", "collisions_per_site_and_s_at_10_Pa": [5000.0, 4600.0, 4200.0], "log10_chance_per_collision": {"rev-vdW-DF2": [0.0, 0.0, 0.0], "r²SCAN+rVV10": [0.0, 0.0, 0.0], "optB88-vdW": [0.0, 0.0, 0.0], "RPBE": [-6.4, -6.1, -6.0], "range": [6.4, 6.1, 6.0], "range_without_RPBE": [0.0, 0.0, 0.0]}}}, "in_rev-vdW-DF2": {"apart": {"Rh(C2H4)2(acac)*": "Rh to 2 Rh; C to 1 Rh (×3); H to 1 Rh; O to 1 Rh (×2)", "Rh(C2H4)2*": "Rh to 5 Rh; C to 2 Rh; H to 1 Rh", "acac*": "O to 1 Rh (×2); C to 1 Rh (×2)"}, "along_the_path": {"before": {"eV_against_the_top_on_the_structures_mesh": -0.42, "parting_Rh1–O19_Å": 2.12, "bonded": "Rh to 2 Rh; C to 1 Rh (×3); H to 1 Rh; O to 1 Rh (×2)"}, "top": {"eV_against_the_top_on_the_structures_mesh": 0.0, "parting_Rh1–O19_Å": 2.71, "bonded": "Rh to 3 Rh; O to 1 Rh (×2); C to 1 Rh (×2)"}, "after": {"eV_against_the_top_on_the_structures_mesh": -0.63, "parting_Rh1–O19_Å": 4.33, "bonded": "Rh to 3 Rh; C to 1 Rh (×3); O to 1 Rh (×2)"}}, "at_the_top": {"bonds_to_the_slab_Å": {"Rh1–Rh(s)": [2.58, 2.61, 2.67], "O19–Rh(s)": [2.24], "C20–Rh(s)": [2.17], "C22–Rh(s)": [2.21], "O27–Rh(s)": [2.03]}, "own_bonds_Å": {"Rh1–C2": 2.16, "Rh1–C5": 2.19, "C2–C5": 1.4, "Rh1–C8": 2.15, "Rh1–C11": 2.19, "C8–C11": 1.41, "C14–C18": 1.51, "C18–O19": 1.29, "C18–C20": 1.44, "C20–C22": 1.46, "C22–C23": 1.51, "C22–O27": 1.32}, "bader_charge_e": -0.38, "bader_charges_e": {"Rh1": 0.36, "C2": -0.1, "C5": -0.11, "C8": -0.11, "C11": -0.09, "C14": -0.0, "C18": 0.77, "O19": -1.1, "C20": -0.12, "C22": 0.63, "C23": 0.02, "O27": -1.03}, "work_function_eV": {"clean": 5.14, "with_it": 4.45}, "d_band_centre_of_the_bonded_atoms_when_clean_eV": -1.71, "largest_move_of_a_slab_atom_Å": 0.15, "wavenumbers_cm-1": "32i 54 56 66 74 79 89 91 106 115 128 137 143 167 179 185 191 222 287 316 343 348 363 384 410 418 466 513 573 609 635 643 789 800 822 852 872 882 888 900 907 933 953 962 983 987 996 1144 1168 1181 1182 1197 1213 1277 1333 1342 1354 1391 1399 1405 1407 1417 1418 1424 1471 1475 2833 2919 2922 2982 2985 2991 3015 3025 3028 3046 3051 3061 3072 3101 3137", "structure_Å": "Rh1 0.00 0.00 1.76; C2 -1.41 -0.54 3.31; H3 -1.02 -1.37 3.91; H4 -1.63 0.38 3.86; C5 -2.02 -0.78 2.07; H6 -2.11 -1.80 1.67; H7 -2.71 -0.05 1.64; C8 1.57 -1.10 2.73; H9 1.17 -2.06 3.08; H10 2.50 -1.21 2.13; C11 1.38 0.09 3.46; H12 0.85 0.08 4.41; H13 2.05 0.93 3.30; C14 -2.49 4.21 2.52; H15 -2.42 5.30 2.54; H16 -3.35 3.90 1.90; H17 -2.68 3.85 3.55; C18 -1.23 3.54 2.03; O19 -1.35 2.34 1.59; C20 0.00 4.28 2.14; H21 -0.11 5.27 2.59; C22 1.38 3.83 2.01; C23 2.49 4.74 2.50; H24 2.75 4.45 3.53; H25 2.20 5.80 2.47; H26 3.38 4.59 1.87; O27 1.72 2.57 1.87; Rh(s) -0.78 -0.04 -0.72; Rh(s) 1.67 -0.97 0.04; Rh(s) 1.18 1.73 0.10; Rh(s) -1.32 2.59 -0.64; Rh(s) 0.55 4.41 0.05"}}, "notes": ["Whatever has over nine atoms other than H is in a wider cell than the rest. Each energy is taken against its own cell's clean slab."], "doubts": ["Some of these results are doubtful; see the notes after them."], "notes_on_the_results": {"doubts": ["Rh(C2H4)2* has a pose 0.15 eV lower in rev-vdW-DF2 that counts as broken, though its Rh–C distance is only 2.75 Å, so its energy depends on where a bond is taken to end."]}, "run_times": ["a search for a fragment's poses with the learned potential PET-MAD (147 atoms): 2,095 s on 16 vCPUs (AMD EPYC).", "a search for a step's saddles with the learned potential PET-MAD (147 atoms): 4,169 s on 16 vCPUs (Intel Xeon).", "rev-vdW-DF2 search for a saddle and its ends in our DFT code, with the learned potential PET-MAD choosing the steps, 2 runs (147 atoms): 3,305 to 3,675 s each on 16 vCPUs (AMD EPYC, Intel Xeon).", "rev-vdW-DF2 relaxation of a slab in our DFT code (120 atoms): 124 s on 16 vCPUs (AMD EPYC).", "rev-vdW-DF2 single point on a slab in our DFT code, with a search for lower electronic states, 3 runs (120 to 147 atoms): 351 to 678 s each on 16 vCPUs (AMD EPYC, Intel Xeon).", "r²SCAN+rVV10 single point on a slab in our DFT code, with a search for lower electronic states, 2 runs (120 to 147 atoms): 295 to 483 s each on 16 vCPUs (AMD EPYC, Intel Xeon).", "optB88-vdW single point on a slab in our DFT code, with a search for lower electronic states, 2 runs (120 to 147 atoms): 85 to 168 s each on 16 vCPUs (AMD EPYC, Intel Xeon).", "RPBE single point on a slab in our DFT code, with a search for lower electronic states, 2 runs (120 to 147 atoms): 174 to 234 s each on 16 vCPUs (Intel Xeon).", "searches for saddles and their ends with a learned potential, and not DFT (147 atoms): 29 s on one shared H100.", "rev-vdW-DF2 force constants of an adsorbate by finite differences in our DFT code, 5 runs (147 atoms): 1,478 to 5,514 s each on 16 vCPUs (AMD EPYC, Intel Xeon)."]}